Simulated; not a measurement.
{"formula": "Sr2AgZn", "space_group": "P4/mmm", "property": "orbital make-up of the electronic states", "method": {"name": "r²SCAN, with Löwdin's projections of the states", "program": "our DFT code", "known_error": "In our tests on 61 crystals, our DFT code and VASP agreed within 0.05 eV on a centre and 1 point on a share nine times in ten, but another choice of orbitals often changes a share by 10 to 60% of itself, and typically moves a centre by 0.1 eV, or by 0.3 for an early metal's d and 0.7 for a metal's p."}, "notes": ["Our DFT code projects the states on free atoms' orbitals, made orthogonal by Löwdin's method, and our own script averages over energy, so counts and shares are approximate.", "A shell's centre is the mean energy of the middle 80% of its filled states, over all its element's atoms, and its marks are the means around their 10% and 90% points. Its count includes its share of the bonds, so a formally empty shell has one too.", "In our tests against measurement (in arXiv:1505.05245 and arXiv:2007.11150), r²SCAN put the d states of Zn and Cd 1.6 to 3.2 eV too high.", "Energies are from the Fermi level, and states are counted down to −12 eV, or −17 for Zn 3d. A shell may have gaps between its marks, so its centre is a mean and needn't be a level. Weight in a distant band can pull a mark far out, and the centre too.", "Densities of states are of both spins, and are converged to about 5%, except beside narrow peaks and in dips. Those at the Fermi level are averaged over about 0.1 eV, so beside a steep edge they take in its tail.", "The rest of the states lies in shells that aren't named, such as most elements' outer s, or in no orbital, as between the atoms. Most metals' empty p shells aren't projected on, so their neighbours' counts and shares take in part of that weight.", "The empty d shell of Sr is projected on for the shares, and not for the counts.", "The d shell of Sr is wide enough to take in part of the neighbours' states, so its weight at the Fermi level can be too high."], "caution": "The crystal's structure or ground state is in some doubt; see the notes after the results.", "structure": {"cell": {"a": 3.891, "c": 7.784}, "sites": [["Sr", "2g", 0, 0, 0.2531], ["Ag", "1c", 0.5, 0.5, 0], ["Zn", "1d", 0.5, 0.5, 0.5]], "relaxed_in": "r²SCAN", "starting_structure": "a calculated one from the Alexandria database"}, "values": {"filled_shells": {"Ag 4d": {"electrons_per_atom": 9.9, "centre_eV": -4.87, "lower_mark_eV": -5.0, "upper_mark_eV": -4.7}, "Zn 3d": {"electrons_per_atom": 10.0, "centre_eV": -7.19, "lower_mark_eV": -7.2, "upper_mark_eV": -7.1}}, "states_at_the_fermi_level_per_eV_per_atom": 0.81, "mean_states_per_eV_per_atom_in_ranges_from_the_fermi_level": {"−1.5 to 0 eV": 0.48, "−0.3 to 0 eV": 0.83, "0 to 0.3 eV": 0.72, "0 to 1.5 eV": 0.61}, "shares_at_the_fermi_level_percent": {"Sr 4d": 60, "Ag 4d": 1, "the rest": 39}, "states_at_the_fermi_level_per_eV_per_atom_of_its_element": {"Sr 4d": 0.97, "Ag 4d": 0.035, "Zn 3d": 0.008}}, "ground_state": {"method": "r²SCAN", "program": "our DFT code", "energy_above_hull_meV_per_atom": 54, "magnetic_order": "none"}, "notes_on_the_results": {"notes": ["Within 1.5 eV of the Fermi level the density of states, per eV and atom and averaged over about 0.1 eV, is highest (0.89) at −0.10 eV. Within 1.5 eV of the Fermi level it is lowest (0.21) at the lower end of that range.", "The remaining notes are on the crystal's structure and ground state.", "Another structure of this formula, one from OQMD in space group Amm2, lies 50 meV per atom below the crystal."]}, "run_times": {"this_property": ["Our DFT code, r²SCAN single point with density of states, 2 runs (4 atoms, 405 k-points, 2,601-point k-mesh for the density of states): 13 s each on 4 vCPUs (AMD EPYC).", "Of these, the runs added for the analysis of the shells (methods run: r²SCAN) used 52 vCPU-seconds.", "Of these, the runs added for the analysis of the Fermi level (methods run: r²SCAN) used 52 vCPU-seconds.", "A calculation may also rest on runs that weren't added for it."]}}